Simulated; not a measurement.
{"formula": "Nb2Co3Ir3", "space_group": "Pmmm", "property": "orbital make-up of the electronic states", "method": {"name": "r²SCAN, with Löwdin's projections of the states", "program": "our DFT code", "known_error": "In our tests on 61 crystals, our DFT code and VASP agreed within 0.05 eV on a centre and 1 point on a share nine times in ten, but another choice of orbitals often changes a share by 10 to 60% of itself, and typically moves a centre by 0.1 eV, or by 0.3 for an early metal's d and 0.7 for a metal's p."}, "notes": ["Our DFT code projects the states on free atoms' orbitals, made orthogonal by Löwdin's method, and our own script averages over energy, so counts and shares are approximate.", "A shell's centre is the mean energy of the middle 80% of its filled states, over all its element's atoms, and its marks are the means around their 10% and 90% points. Its count includes its share of the bonds, so a formally empty shell has one too.", "Energies are from the Fermi level, and states are counted down to −12 eV, or −17 for Nb 4d. A shell may have gaps between its marks, so its centre is a mean and needn't be a level. Weight in a distant band can pull a mark far out, and the centre too.", "Densities of states are of both spins, and are converged to about 5%, except beside narrow peaks and in dips. Those at the Fermi level are averaged over about 0.1 eV, so beside a steep edge they take in its tail.", "The rest of the states lies in shells that aren't named, such as most elements' outer s, or in no orbital, as between the atoms. Most metals' empty p shells aren't projected on, so their neighbours' counts and shares take in part of that weight.", "These states are calculated without spin–orbit coupling, which would split Ir 5d.", "The remaining notes are on the crystal's structure and ground state.", "r²SCAN puts the magnetic metals Cr, Fe and Co too low in energy beside many of their compounds, so one that has been made can seem unstable, most of all where that element is among its competing phases.", "r²SCAN can give a metal moments that are too large, or that the real one lacks, and can choose the wrong order."], "caution": "The crystal's structure or ground state is in some doubt; see the notes after the results.", "values": {"filled_shells": {"Nb 4d": {"electrons_per_atom": 4.2, "centre_eV": -3.52, "lower_mark_eV": -6.0, "upper_mark_eV": -1.0}, "Co 3d": {"electrons_per_atom": 7.8, "centre_eV": -2.19, "lower_mark_eV": -4.4, "upper_mark_eV": -0.7}, "Ir 5d": {"electrons_per_atom": 7.9, "centre_eV": -3.55, "lower_mark_eV": -5.7, "upper_mark_eV": -1.1}}, "states_at_the_fermi_level_per_eV_per_atom": 0.56, "mean_states_per_eV_per_atom_in_ranges_from_the_fermi_level": {"−1.5 to 0 eV": 1.13, "−0.3 to 0 eV": 0.64, "0 to 0.3 eV": 0.51, "0 to 1.5 eV": 0.73}, "shares_at_the_fermi_level_percent": {"Co 3d": 47, "Ir 5d": 30, "Nb 4d": 15, "the rest": 9}, "states_at_the_fermi_level_per_eV_per_atom_of_its_element": {"Nb 4d": 0.33, "Co 3d": 0.7, "Ir 5d": 0.45}}, "structure": {"cell": {"a": 3.737, "b": 3.845, "c": 7.565}, "sites": [["Nb", "2q", 0, 0, 0.2416], ["Co", "1b", 0.5, 0, 0], ["Co", "1e", 0, 0.5, 0], ["Co", "1g", 0, 0.5, 0.5], ["Ir", "1d", 0.5, 0, 0.5], ["Ir", "2t", 0.5, 0.5, 0.2412]], "relaxed_in": "r²SCAN", "starting_structure": "a calculated one from the Alexandria database"}, "ground_state": {"method": "r²SCAN", "program": "our DFT code", "energy_above_hull_meV_per_atom": 43, "magnetic_order": "antiferromagnetic"}, "notes_on_the_results": {"notes": ["Within 1.5 eV of the Fermi level the density of states, per eV and atom and averaged over about 0.1 eV, is highest (1.69) at the lower end of that range. Within 1.5 eV of the Fermi level it is lowest (0.48) at +0.25 eV.", "The remaining notes are on the crystal's structure and ground state.", "In its magnetic order, a distortion shifts atoms by up to 0.02 Å, which is averaged out in the structure that is given."]}, "run_times": {"this_property": ["Our DFT code, r²SCAN single point with density of states (16 atoms, 250 k-points, 1,458-point k-mesh for the density of states, spin-polarised): 5.7 min on 16 vCPUs (AMD EPYC)."]}}